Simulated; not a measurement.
{"formula": "Ni3Sn", "space_group": "P6_3/mmc", "property": "electric field gradients and quadrupole couplings", "method": {"name": "r²SCAN", "program": "our DFT code", "known_error": "In our tests on 74 crystals, 83 quadrupole couplings of various elements lay typically 10% from the measured ones, and within 25% four times in five, though small ones can be far off."}, "notes": ["The gradients are for atoms at rest. Vzz is the tensor's principal value of largest size. A coupling is the size of eQVzz/h, for the isotope's tabulated quadrupole moment Q (Stone, IAEA, INDC(NDS)-0833, 2021).", "Spin–orbit coupling is left out, which can move the gradients at and beside Sn. In our tests it moved some heavy elements' by next to nothing, and Bi's in Bi₂Se₃ by over half.", "The gradient at Ni is less sure than the known error says. In our repeats of gradients over 0.3 × 10²¹ V/m² that passed our other checks, our DFT code's and VASP's sizes differed by over a quarter at 17 of 48 sites of Ni and 12 of 44 of Ir, against 4% of all others."], "caution": "Some of these results are doubtful; see the notes after them.", "values": {"sites": {"Ni": {"Vzz_1e21_V_per_m2": 0.72, "asymmetry": 0.12, "Vzz_axis": "at right angles to c (towards a neighbouring Sn)", "isotope": "61Ni", "quadrupole_coupling_size_MHz": 2.81, "highest_NQR_line_MHz": 1.41}, "Sn": {"Vzz_1e21_V_per_m2": -1.38, "asymmetry": 0.0}}}, "structure": {"cell": {"a": 5.245, "c": 4.207}, "sites": [["Ni", "6h", 0.8406, 0.6812, 0.25], ["Sn", "2c", "1/3", "2/3", 0.25]], "relaxed_in": "r²SCAN", "starting_structure": "a measured one from the Crystallography Open Database"}, "ground_state": {"method": "r²SCAN", "program": "our DFT code", "energy_above_hull_meV_per_atom": 8, "magnetic_order": "none"}, "notes_on_the_results": {"notes": ["By Löwdin's projections, Ni's d orbitals hold 8.93 electrons, and dxy + dx²−y² − (dxz + dyz)/2 − dz² is −0.01, with z along the axis of Vzz. These counts move charge from anions to cations, so they compare only between sites with like neighbours, and to about 0.03 electron. A positive imbalance makes Vzz more positive, but uneven p orbitals, which aren't counted, often outweigh it.", "At Sn, a coarser mesh of k-points may change the gradient by up to a quarter, or by 0.04 × 10²¹ V/m² where it is small."]}, "run_times": {"this_property": ["Our DFT code, r²SCAN single point with electric field gradients (8 atoms, 5,120 k-points): 15 s on 16 vCPUs (AMD EPYC).", "Our DFT code, r²SCAN single point with electric field gradients (8 atoms, 2,160 k-points): 25 s on 4 vCPUs (AMD EPYC).", "Our DFT code, r²SCAN single point (8 atoms, 1,200 k-points): 23 s on 4 vCPUs (AMD EPYC).", "Together these used 7.2 vCPU-minutes."]}}